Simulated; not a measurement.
{"formula": "CuCdCl4", "space_group": "C2/c", "property": "relaxed structure and formation energy", "method": {"name": "r²SCAN+U+rVV10 (U = 3 eV on Cu)", "program": "dft", "known_error": "On oxides, oxysalts and halides of mono- and divalent Cu in our tests, each left out of the fit of its elements' energies, it missed measured formation enthalpies by 0.02 eV per atom on average. Its competing phases and elements may have used any of our builds. Put on one zero, their energies agreed within 0.13 meV per atom in nine of ten, but about one magnetic run in fifty ended in another state."}, "notes": ["A learned potential took the relaxation's first steps, and DFT finished it. No distortion of lower symmetry was looked for, except any that an order of spins or orbitals brings, so the crystal may be unstable against one.", "The hull is built from a list of measured and predicted phases of these elements, in the same method. Most of those were relaxed by a learned potential and then loosely by DFT, which in a few left the potential's cell as it was.", "The energies of the metals with a U, and of O₂, F₂ and Cl₂, each have a shift that is fitted to measured formation enthalpies.", "A label such as Cl1 counts that element's sites, in the structure's order.", "The formation energy is relative to Cu's fitted energy, hcp Cd and Cl₂'s fitted energy.", "Our list of phases has no other structure of this formula, so none was compared.", "Its gap is called direct or indirect in the zone of the magnetic cell, which is twice as large as the crystal's primitive cell and folds its bands.", "In our tests on five chlorides and bromides, the gap in r²SCAN with a U was up to 1.5 eV too narrow.", "r²SCAN+U+rVV10 can choose the wrong magnetic order, or give one to a crystal that really has none."], "caution": "Some of these results are doubtful; see the notes after them.", "values": {"formation_energy_eV_per_atom": -1.029, "energy_above_hull_meV_per_atom": 25, "band_gap_eV": 1.61, "gap_is_direct": false, "least_direct_gap_eV": 1.64, "density_g_per_cm3": 3.87, "volume_Å3_per_atom": 22.72, "magnetic_order": "antiferromagnetic", "kind_of_order_is_decided_in_this_method": true, "net_moment_μB_per_formula_unit": 0.0, "dimensions_of_bonding": 2, "is_polar": false, "nearest_neighbours_Å": {"Cu–Cl": 2.29, "Cd–Cl": 2.56}, "neighbours": {"Cu": "6 Cl (2 at 2.29, 2 at 2.35 and 2 at 2.85 Å) [CuCl₆ octahedron, uneven bonds, angles 86 to 94°]", "Cd": "6 Cl (2 at 2.56, 2 at 2.63 and 2 at 2.68 Å) [CdCl₆ octahedron, angles 78 to 102°]", "Cl1": "1 Cu at 2.35 Å and 2 Cd at 2.63 and 2.68 Å", "Cl2": "2 Cu at 2.29 and 2.85 Å and 1 Cd at 2.56 Å"}, "shortest_distances_of_other_pairs_Å": {"Cu–Cd": 3.64, "Cu–Cu": 3.79, "Cd–Cd": 3.79}, "lowest_mixture_of_other_formulas": [{"formula": "CdCl2", "space_group": "R-3m", "share_of_atoms": 0.5, "formation_energy_eV_per_atom": -1.354, "structure_is_from": "the Materials Project"}, {"formula": "CuCl2", "space_group": "C2/m", "share_of_atoms": 0.5, "formation_energy_eV_per_atom": -0.754, "structure_is_from": "the Materials Project"}], "energy_above_that_mixture_meV_per_atom": 25}, "structure": {"cell": {"a": 15.305, "b": 3.785, "c": 12.596, "beta": 131.66}, "sites": [["Cu", "4a", 0, 0, 0], ["Cd", "4e", 0, 0.4846, 0.25], ["Cl", "8f", 0.1206, 0.0232, 0.9469], ["Cl", "8f", 0.1211, 0.3996, 0.1783]], "relaxed_in": "r²SCAN+U+rVV10 (U = 3 eV on Cu)", "before_relaxation": {"source": "a calculated one from the Alexandria database", "space_group": "C2/c", "cell": {"a": 15.689, "b": 3.959, "c": 12.766, "beta": 126.78}, "sites": [["Cu", "4a", 0, 0, 0], ["Cd", "4e", 0, 0.4682, 0.25], ["Cl", "8f", 0.1074, 0.0413, 0.93], ["Cl", "8f", 0.112, 0.3713, 0.1658]]}}, "notes_on_the_results": {"notes": ["The lowest orders that were compared lie within 1 meV per magnetic atom of each other, so in this method the crystal would order only below about 10 K, if at all, unless other pairs of spins couple more strongly.", "Through its 6 Cl, Cu shares edges with 2 Cu and 4 Cd. Through its 6 Cl, Cd shares edges with 4 Cu and 2 Cd.", "The strongest bonds, judged by their lengths, form layers, and the shortest contact between those is Cl–Cl at 3.60 Å.", "Occupations of the d shells' natural orbitals, out of 1 for each spin, with U = 3 eV on Cu: Cu, majority 1.00 × 3, 0.99 × 2 and minority 1.00 × 3, 0.99, 0.45.", "The electrons with a U may settle in several states, and this is the lowest that a search found in this cell."]}, "run_times": {"relaxation_and_ground_state": ["The learned potential PET-MAD, first guess at the structure, which DFT may not use (12 atoms): 10 s on 4 vCPUs (AMD EPYC).", "r²SCAN+U+rVV10 single point, 5 runs (12 atoms): from 10 s (24 k-points, light settings) to 36 s (24 k-points, spin-polarised, light settings) on 4 vCPUs (Intel Xeon), summing to 1.7 min.", "r²SCAN+U+rVV10 single point, 15 runs (spin-polarised, light settings): from 6 s (24 atoms, 12 k-points) to 29 s (24 atoms, 40 k-points) on 16 vCPUs, summing to 3.4 min.", "r²SCAN+U+rVV10 search for the lowest filling of the orbitals, 2 runs (spin-polarised, light settings): 34 s (24 atoms, 6 k-points) and 67 s (12 atoms, 16 k-points) on 4 vCPUs (Intel Xeon).", "r²SCAN+U+rVV10 relaxation, 3 runs (spin-polarised): from 24 s (24 atoms, 72 k-points, 2 steps) to 35 s (12 atoms, 144 k-points, 2 steps) on 16 vCPUs (Intel Xeon), summing to 85 s.", "r²SCAN+U+rVV10 single point with band energies, 3 runs (24 atoms, 72 k-points, spin-polarised): from 28 s (bands at 20 k-points) to 84 s (bands at 62 k-points) on 16 vCPUs (Intel Xeon), summing to 3.1 min.", "Together these used 2.3 vCPU-hours."]}}